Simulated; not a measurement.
{"formula": "Li2CaGeCl6", "space_group": "C2/c", "property": "spin–orbit splittings at the band edges", "method": {"name": "r²SCAN with spin–orbit coupling", "program": "dft", "known_error": "In our tests on 11 semiconductors with no atom heavier than tellurium, r²SCAN's split-off energies were typically 5% under the measured ones (in Carrier and Wei, arXiv:cond-mat/0403409), while its gaps are usually too narrow, and its spin splittings have had only one test against measurement (Sakano et al., arXiv:1205.3005)."}, "notes": ["The bands, and so the gap, were made self-consistent with spin–orbit coupling, with no atom moved.", "The crystal has an inversion, which with time reversal keeps every level twofold, so no band's spins are split.", "Coordinates of k are in the reciprocal axes of the conventional cell.", "The remaining notes are on the crystal's structure and ground state.", "The gap of a halide in r²SCAN+rVV10 is typically 25 to 35% too narrow, by our tests."], "values": {"r²SCAN_gap_without_the_coupling_eV": 4.56, "r²SCAN_gap_with_the_coupling_eV": 4.52, "valence_top_at": "near k = (0.79, 0, −0.12)", "conduction_bottom_at": "near k = (0.75, 0, −0.29)", "valence_spin_splitting_meV": 0, "valence_spin_splitting_coefficient_α_eV_Å": 0, "conduction_spin_splitting_meV": 0, "conduction_spin_splitting_coefficient_α_eV_Å": 0}, "structure": {"cell": {"a": 12.099, "b": 11.809, "c": 6.889, "beta": 99.57}, "sites": [["Li", "8f", 0.1756, 0.087, 0.3203], ["Ca", "4e", 0, 0.4055, 0.25], ["Ge", "4e", 0, 0.7793, 0.25], ["Cl", "8f", 0.1208, 0.24, 0.1132], ["Cl", "8f", 0.1256, 0.4246, 0.6142], ["Cl", "8f", 0.1236, 0.0813, 0.6395]], "relaxed_in": "r²SCAN+rVV10", "starting_structure": "a calculated one from the Alexandria database"}, "ground_state": {"method": "r²SCAN+rVV10", "program": "dft", "energy_above_hull_meV_per_atom": 43, "magnetic_order": "none"}, "notes_on_the_results": {"notes": ["Without the coupling, neither edge is a threefold level that lies clear of the other bands, so no split-off energy is given."]}, "run_times": {"this_property": ["r²SCAN single point (20 atoms, 24 k-points): 11 s on 4 vCPUs (Intel Xeon).", "r²SCAN single point (20 atoms, 90 k-points): 7 s on 16 vCPUs (Intel Xeon).", "r²SCAN single point with band energies, 4 runs (20 atoms, 24 k-points): from 7 s (bands at 15 k-points) to 15 s (bands at 69 k-points) on 16 vCPUs (Intel Xeon), summing to 44 s.", "r²SCAN+SOC single point with band energies (20 atoms, 24 k-points, with a search for the band edges over many further k-points): 35 s on 16 vCPUs (Intel Xeon).", "Together these used 24 vCPU-minutes."]}}